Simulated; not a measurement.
{"formula": "Ba2Bi2O5", "space_group": "P4/mmm", "property": "Seebeck coefficient against doping and temperature", "of": {"carriers": "electrons"}, "method": {"name": "Boltzmann equation at a constant relaxation time, on r²SCAN's bands with spin–orbit coupling", "program": "The DFT code and BoltzTraP2 26.3.1", "known_error": "In our tests on six undoped semimetals at 300 K, it had the wrong sign in four, and missed the measured coefficients by 9 to 177 μV/K. In later tests with the DFT code on ScAs and WSi₂, whose bands overlap by over 1 eV, it had the right signs, and missed their small coefficients by up to 7 μV/K. Our only test on a doped crystal whose bands overlap by over 0.1 eV in r²SCAN was Cu₃SbSe₄, which is really a semiconductor, and there it missed measured coefficients by up to 340 μV/K."}, "notes": ["BoltzTraP2 interpolated the bands from 623 k-points that symmetry leaves distinct, and misses further points near the edges by about 1 meV.", "Each mass is that of one parabolic band with as many electrons and the same conductivity or Seebeck coefficient. Those are of the electrons alone, and count the undoped crystal's own among them.", "The values without an axis are for grains of all orientations side by side.", "While one sign of carrier conducts, the coefficient depends on how the relaxation time changes with energy, and not on its length. The second set of values has scattering in proportion to the density of states, which in doped crystals missed measurements by more, nearly always falling short, and sometimes had the wrong sign. Among undoped semimetals it had the measured sign in CoSi, NbP, NbAs, TaAs and ScAs, but on r²SCAN's bands not in Fe₂VAl.", "Doping only moves the Fermi level in the static crystal's bands, which is crude at 10²¹ per cm³. Phonon drag and polarons are left out, and whether the crystal can be so doped or so heated isn't calculated."], "caution": "Some of these results are doubtful; see the notes after them.", "values": {"net_doping_per_cm3": [1e+18, 1e+19, 1e+20, 1e+21], "seebeck_coefficient_microvolt_per_K": {"300 K": [-14, -14, -15, -18], "600 K": [-26, -26, -29, -34], "900 K": [-33, -34, -38, -46]}, "seebeck_coefficient_with_scattering_by_density_of_states_microvolt_per_K": {"300 K": [3, 3, 0, -17], "600 K": [6, 5, -1, -26], "900 K": [10, 9, 2, -28]}, "seebeck_coefficient_by_axis_microvolt_per_K": {"a": {"300 K": [2, 2, 1, -10], "600 K": [3, 3, 1, -18], "900 K": [7, 6, 2, -22]}, "c": {"300 K": [-55, -55, -50, -25], "600 K": [-103, -102, -93, -48], "900 K": [-137, -136, -126, -69]}}, "conductivity_over_relaxation_time_1e18_per_ohm_m_s": {"300 K": [40, 40, 42, 73], "600 K": [41, 41, 43, 73], "900 K": [43, 43, 45, 74]}, "conductivity_over_relaxation_time_by_axis_1e18_per_ohm_m_s": {"a": {"300 K": [44, 44, 44, 52], "600 K": [45, 45, 45, 52], "900 K": [47, 47, 47, 53]}, "c": {"300 K": [32, 33, 39, 120], "600 K": [34, 34, 41, 120], "900 K": [36, 36, 43, 110]}}, "undoped_seebeck_coefficient_microvolt_per_K": {"300 K": -14, "600 K": -25, "900 K": -33}, "undoped_seebeck_coefficient_with_scattering_by_density_of_states_microvolt_per_K": {"300 K": 3, "600 K": 6, "900 K": 10}, "undoped_seebeck_coefficient_by_axis_microvolt_per_K": {"a": {"300 K": 2, "600 K": 3, "900 K": 7}, "c": {"300 K": -55, "600 K": -103, "900 K": -137}}, "undoped_conductivity_over_relaxation_time_1e18_per_ohm_m_s": {"300 K": 40, "600 K": 41, "900 K": 43}, "undoped_conductivity_over_relaxation_time_by_axis_1e18_per_ohm_m_s": {"a": {"300 K": 44, "600 K": 45, "900 K": 47}, "c": {"300 K": 32, "600 K": 34, "900 K": 36}}, "undoped_carriers_of_each_sign_per_cm3": {"300 K": 2.4e+20, "600 K": 2.6e+20, "900 K": 2.8e+20}, "fermi_level_above_the_conduction_band_bottom_eV": {"300 K": [0.2, 0.2, 0.23, 0.45], "600 K": [0.19, 0.2, 0.22, 0.44], "900 K": [0.18, 0.19, 0.21, 0.44]}, "conductivity_mass_in_electron_masses": {"300 K": [0.29, 0.29, 0.3, 0.39], "600 K": [0.3, 0.3, 0.31, 0.4], "900 K": [0.32, 0.32, 0.33, 0.42]}, "seebeck_mass_in_electron_masses": {"300 K": [0.68, 0.68, 0.68, 0.68], "600 K": [0.69, 0.69, 0.69, 0.68], "900 K": [0.69, 0.69, 0.7, 0.68]}, "highest_power_factor_over_relaxation_time_1e10_W_per_m_K2_s": {"300 K": 2.4, "600 K": 8.3, "900 K": 16}, "doping_at_that_power_factor_per_cm3": {"300 K": 1e+21, "600 K": 1e+21, "900 K": 1e+21}, "seebeck_coefficient_at_that_power_factor_microvolt_per_K": {"300 K": -18, "600 K": -34, "900 K": -46}, "overlap_of_these_bands_eV": 0.47}, "structure": {"cell": {"a": 4.553, "c": 7.835}, "sites": [["Ba", "1a", 0, 0, 0], ["Ba", "1b", 0, 0, 0.5], ["Bi", "2h", 0.5, 0.5, 0.2677], ["O", "1c", 0.5, 0.5, 0], ["O", "4i", 0, 0.5, 0.263]], "relaxed_in": "r²SCAN", "starting_structure": "a calculated one from the Open Quantum Materials Database"}, "ground_state": {"method": "r²SCAN", "program": "dft", "energy_above_hull_meV_per_atom": 94, "magnetic_order": "none"}, "notes_on_the_results": {"notes": ["The undoped crystal's own electrons and holes change the coefficient by 10 μV/K or more up to 10²⁰ per cm³ at 300 K, up to 10²⁰ at 600 K and up to 10²¹ at 900 K, and the second set's often at heavier doping and lower temperature too. Those values hang on the overlap, and on giving electrons and holes the same relaxation time. r²SCAN can close a real gap. HSE06 gives these bands no gap.", "The bands have an overlap of 0.47 eV, against an overlap of 0.46 eV without spin–orbit coupling. A narrow gap or an overlap can change much with the method, and these results with it.", "Within 0.3 eV of their bottom, the conduction bands have minima at a point near k = (0.33, 0.33, 0) (4 valleys). Here k is in the reciprocal axes of the conventional cell. Valleys with a barrier of under 15 meV between them count as one.", "If the real crystal has a gap, even HSE06 may leave it too narrow or closed, since the structure was relaxed without one, which can move the bonds that set it.", "The undoped values hang on the overlap, and the coefficient above all on the assumption that electrons and holes have the same relaxation time. At 300, 600 and 900 K the two sets disagree even in its sign, so the bands alone don't settle it.", "The highest power factor is sought among the dopings of 10¹⁷ to 10²¹ per cm³ that give the coefficient the carriers' own sign, and leave the Fermi level within 0.5 eV of the overlap. At 300 and 900 K it is still rising at one of those limits. At 300, 600 and 900 K its coefficient is under 100 μV/K in size, so the carriers' own conduction of heat would leave a poor thermoelectric.", "The remaining notes are on the crystal's structure and ground state.", "The crystal lies 94 meV per atom above another structure of this formula, one from our own calculations in space group P2_1/m.", "Another structure of this formula, one from the Materials Project in space group P2_1/c, lies 92 meV per atom below the crystal.", "The ground state's bands, in r²SCAN, touch or overlap only slightly, and that functional can close a real gap."]}, "run_times": {"this_property": ["r²SCAN+SOC single point with band energies, 4 runs (9 atoms, 384 k-points): from 7 s (bands at 32 k-points) to 66 s (bands at 248 k-points) on 16 vCPUs, summing to 2.1 min.", "BoltzTraP2, band interpolation and Boltzmann transport (9 atoms, 3 bands, 623 irreducible k-points): 12 s on 4 vCPUs (Intel Xeon).", "BoltzTraP2, band interpolation and search for valleys (9 atoms, 3 bands, 623 irreducible k-points): 11 s on 4 vCPUs (Intel Xeon).", "Together these used 35 vCPU-minutes."]}}